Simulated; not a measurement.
{"formula": "AgCrTiS4", "space_group": "I2_12_12_1", "property": "orbital make-up of the electronic states", "method": {"name": "r²SCAN, with Löwdin's projections of the states", "program": "our DFT code", "known_error": "In our tests on 61 crystals, our DFT code and VASP agreed within 0.05 eV on a centre and 1 point on a share nine times in ten, but another choice of orbitals often changes a share by 10 to 60% of itself, and typically moves a centre by 0.1 eV, or by 0.3 for an early metal's d and 0.7 for a metal's p."}, "notes": ["Our DFT code projects the states on free atoms' orbitals, made orthogonal by Löwdin's method, and our own script averages over energy, so counts and shares are approximate.", "A shell's centre is the mean energy of the middle 80% of its filled states, over all its element's atoms, and its marks are the means around their 10% and 90% points. Its count includes its share of the bonds, so a formally empty shell has one too.", "The shares of the highest filled and the lowest empty state are means over any states that are degenerate with them. Those within 0.3 eV can differ, since a flatter band nearby can outweigh that state.", "The rest of the states lies in shells that aren't named, such as most elements' outer s, or in no orbital, as between the atoms. Most metals' empty p shells aren't projected on, so their neighbours' counts and shares take in part of that weight.", "The remaining notes are on the crystal's structure and ground state.", "r²SCAN can choose the wrong magnetic order, or give one to a crystal that really has none."], "caution": "The crystal's structure or ground state is in some doubt; see the notes after the results.", "structure": {"cell": {"a": 7.219, "b": 7.323, "c": 10.188}, "sites": [["Ag", "4c", 0, 0.25, 0.1273], ["Cr", "4a", 0.4984, 0, 0.25], ["Ti", "4b", 0.25, 0.766, 0], ["S", "8d", 0.003, 0.4764, 0.5114], ["S", "8d", 0.2201, 0.2516, 0.7376]], "relaxed_in": "r²SCAN", "starting_structure": "a calculated one from the Materials Project"}, "values": {"filled_shells": {"Ag 4d": {"electrons_per_atom": 9.7, "centre_eV": -3.8, "lower_mark_eV": -5.2, "upper_mark_eV": -1.7}, "Cr 3d": {"electrons_per_atom": 4.7, "centre_eV": -2.48, "lower_mark_eV": -5.6, "upper_mark_eV": -1.0}, "Ti 3d": {"electrons_per_atom": 2.5, "centre_eV": -3.37, "lower_mark_eV": null, "upper_mark_eV": -1.2}, "S 3p": {"electrons_per_atom": 4.7, "centre_eV": -3.43, "lower_mark_eV": -5.4, "upper_mark_eV": -1.2}}, "shares_within_0.3_eV_of_the_valence_band_top_percent": {"S 3p": 71, "Ag 4d": 15, "Ti 3d": 8, "Cr 3d": 3, "the rest": 2}, "shares_within_0.3_eV_of_the_conduction_band_bottom_percent": {"Ti 3d": 75, "S 3p": 11, "Cr 3d": 7, "Ag 4d": 1, "the rest": 6}, "shares_of_the_highest_filled_state_percent": {"S 3p": 82, "Ag 4d": 16, "the rest": 2}, "shares_of_the_lowest_empty_state_percent": {"Ti 3d": 81, "S 3p": 5, "Cr 3d": 4, "Ag 4d": 1, "the rest": 10}}, "ground_state": {"method": "r²SCAN", "program": "our DFT code", "energy_above_hull_meV_per_atom": 4, "magnetic_order": "antiferromagnetic"}, "notes_on_the_results": {"notes": ["Part of Ti 3d lies far down, among the s bands, which pull its lower mark down to −8.2 eV, so that isn't given as a value.", "Energies are from the valence-band top, and states are counted down to −12 eV, or −17 for Cr 3d, Ti 3d and S 3p. A shell may have gaps between its marks, so its centre is a mean and needn't be a level. Weight in a distant band can pull a mark far out, and the centre too.", "The remaining notes are on the crystal's structure and ground state.", "The crystal's relaxation began in space group C2 with 14 atoms in the primitive cell, and ended within 0.03 Å of the higher symmetry of space group I2_12_12_1.", "Calculated moments can open a gap as narrow as this crystal's in one that is really a metal, as r²SCAN's do in TaSe₂, though a real gap may also be wider."]}, "run_times": {"this_property": ["Our DFT code, r²SCAN single point with density of states (28 atoms, 48 k-points, 384-point k-mesh for the density of states, spin-polarised): 8.6 min on 16 vCPUs (Intel Xeon)."]}}